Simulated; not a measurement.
{"formula": "CdZnO2", "space_group": "Pmn2_1", "property": "phonon spectrum", "method": {"name": "harmonic phonons by finite displacements in r²SCAN", "program": "The DFT code for the forces and phonopy 4.13 for the interpolation, with our own scripts for the force constants and sums", "known_error": "In our tests of r²SCAN on insulators without moments, the highest optical frequency at Γ, without any longitudinal shift, was typically 1.3% from the measured one (91 crystals) and the entropy at 298 K 1.2% (62), with nine in ten within about 6 and 4%, but one soft polar mode was 30% too low."}, "notes": ["The force constants are from frozen waves at 8 distinct wavevectors, on a superlattice that is at least 6 Å across.", "The LO–TO splitting is from Born charges and ε∞ found by perturbation theory with r²SCAN.", "The optical frequencies at Γ are without the shift of the longitudinal modes.", "The sums over the modes are given whether or not the crystal survives to each temperature, and leave out anharmonicity and thermal expansion.", "An instability between the calculated wavevectors could be missed, as could a weak one to a uniform strain.", "The Debye temperature is that of a Debye spectrum with the same mean frequency, and can lie far from the usual one, which rests on the sound waves.", "The dispersion's lines are in the reciprocal axes of the conventional cell, and run from Γ up to the wave that doubles the primitive cell. A point with * is interpolated, which is least sure for the lowest branches, and can make a real mode imaginary. At ζ = 0 the longitudinal modes have their shift for that direction. On a superlattice under 10 Å across, a low mode with * can be off by half or more, as one was in our test of HfVGe. Here the interpolation may well make the lowest modes too soft.", "Wavevectors q are in the reciprocal axes of the conventional cell.", "The remaining notes are on the crystal's structure and ground state.", "The gap of an oxide of Zn, Cd, In or tetravalent Sn in r²SCAN is often half the real one."], "caution": "Some of these results are doubtful; see the notes after them.", "values": {"has_imaginary_modes": false, "highest_frequency_cm-1": 542, "optical_frequencies_at_gamma_cm-1": [56, 70, 93, 112, 114, 127, 190, 202, 230, 341, 353, 371, 376, 393, 412, 439, 445, 464, 481, 527, 536], "highest_longitudinal_frequency_at_gamma_cm-1": 539, "frequencies_at_zone_boundary_cm-1": {"q = (0, 1/2, 0)": [34, 34, 63, 66, 76, 111, 114, 123, 142, 142, 203, 226, 344, 362, 380, 381, 401, 437, 448, 464, 477, 521, 530, 542], "q = (0, 0, 1/2)": [50, 50, 50, 50, 82, 82, 92, 92, 155, 155, 227, 227, 363, 363, 382, 382, 412, 412, 432, 432, 495, 495, 537, 537], "q = (0, 1/2, 1/2)": [51, 51, 59, 59, 87, 87, 92, 92, 179, 179, 206, 206, 364, 364, 385, 385, 411, 411, 428, 428, 497, 497, 539, 539], "q = (1/2, 0, 1/2)": [58, 58, 65, 65, 114, 114, 133, 133, 197, 197, 237, 237, 379, 379, 394, 394, 442, 442, 456, 456, 488, 488, 521, 521], "q = (1/2, 0, 0)": [60, 60, 84, 84, 100, 100, 136, 136, 187, 187, 235, 235, 393, 393, 410, 410, 440, 440, 458, 458, 487, 487, 523, 523], "q = (1/2, 1/2, 1/2)": [71, 71, 90, 90, 109, 109, 135, 135, 187, 187, 232, 232, 390, 390, 402, 402, 439, 439, 468, 468, 481, 481, 520, 520], "q = (1/2, 1/2, 0)": [78, 78, 84, 84, 109, 109, 135, 135, 188, 188, 225, 225, 395, 395, 415, 415, 443, 443, 459, 459, 487, 487, 523, 523]}, "dispersion_cm-1": {"(ζ, 0, 0)": {"ζ = 0": [0, 0, 0, 56, 70, 93, 112, 114, 127, 190, 202, 230, 353, 371, 376, 382, 412, 439, 445, 464, 481, 481, 527, 536], "ζ = 1/8*": [19, 30, 59, 71, 84, 96, 104, 123, 130, 192, 204, 226, 359, 374, 385, 391, 411, 440, 449, 463, 478, 484, 525, 533], "ζ = 1/4*": [37, 54, 78, 89, 93, 94, 115, 137, 151, 199, 212, 221, 375, 379, 406, 407, 411, 437, 461, 462, 472, 489, 522, 526], "ζ = 3/8*": [51, 63, 81, 86, 97, 104, 118, 153, 170, 195, 226, 231, 385, 394, 401, 418, 428, 438, 460, 463, 478, 490, 522, 522], "ζ = 1/2": [60, 60, 84, 84, 100, 100, 136, 136, 187, 187, 235, 235, 393, 393, 410, 410, 440, 440, 458, 458, 487, 487, 523, 523]}, "(0, ζ, 0)": {"ζ = 0": [0, 0, 0, 56, 70, 93, 112, 114, 127, 191, 202, 230, 341, 353, 371, 393, 412, 437, 439, 464, 475, 510, 527, 539], "ζ = 1/8*": [9, 17, 33, 54, 72, 93, 111, 114, 130, 185, 203, 229, 341, 355, 369, 394, 410, 438, 439, 465, 475, 512, 527, 539], "ζ = 1/4*": [17, 34, 49, 65, 74, 89, 114, 114, 135, 171, 204, 228, 342, 361, 366, 397, 402, 438, 441, 467, 475, 515, 529, 540], "ζ = 3/8*": [26, 42, 50, 76, 77, 94, 114, 121, 139, 154, 204, 227, 343, 363, 370, 392, 400, 438, 446, 466, 476, 519, 529, 542], "ζ = 1/2": [34, 34, 63, 66, 76, 111, 114, 123, 142, 142, 203, 226, 344, 362, 380, 381, 401, 437, 448, 464, 477, 521, 530, 542]}, "(0, 0, ζ)": {"ζ = 0": [0, 0, 0, 56, 70, 93, 112, 114, 127, 190, 202, 230, 341, 371, 376, 393, 412, 439, 445, 459, 480, 481, 530, 536], "ζ = 1/8*": [21, 23, 41, 56, 71, 90, 103, 113, 122, 194, 207, 227, 343, 370, 378, 394, 407, 437, 438, 458, 481, 486, 532, 536], "ζ = 1/4*": [38, 44, 54, 68, 74, 84, 88, 108, 112, 195, 216, 223, 350, 369, 381, 397, 397, 426, 431, 453, 484, 494, 535, 537], "ζ = 3/8*": [47, 52, 56, 57, 71, 82, 94, 102, 126, 180, 224, 225, 357, 367, 382, 386, 403, 422, 424, 443, 490, 497, 537, 537], "ζ = 1/2": [50, 50, 50, 50, 82, 82, 92, 92, 155, 155, 227, 227, 363, 363, 382, 382, 412, 412, 432, 432, 495, 495, 537, 537]}}, "density_of_states": {"bin_width_cm-1": 40, "percent_of_modes": [2, 12, 14, 8, 6, 8, 0, 0, 1, 12, 13, 9, 8, 7]}, "mean_frequency_cm-1": 284, "mean_frequency_by_element_cm-1": {"Cd": 120, "Zn": 179, "O": 419}, "debye_temperature_of_the_mean_frequency_K": 545, "widest_gap_cm-1": 104, "branch_groups": [{"branches": 12, "range_cm-1": [0, 237], "kinetic_energy_percent": {"Cd": 47, "Zn": 45}}, {"branches": 12, "range_cm-1": [341, 542], "kinetic_energy_percent": {"O": 92}}], "zero_point_energy_meV_per_atom": 52.9, "vibrational_free_energy_meV_per_atom": {"50 K": 52, "100 K": 49, "200 K": 35, "298 K": 12, "600 K": -96, "1000 K": -297}, "vibrational_entropy_J_per_K_mol_atoms": {"50 K": 3.5, "100 K": 8.9, "200 K": 18.4, "298 K": 26.0, "600 K": 41.7, "1000 K": 54.1}, "isochoric_heat_capacity_J_per_K_mol_atoms": {"50 K": 5.6, "100 K": 10.4, "200 K": 17.2, "298 K": 20.6, "600 K": 23.7, "1000 K": 24.5}, "isochoric_specific_heat_at_298_K_J_per_g_K": 0.394, "mean_on_site_force_constant_N_per_m": {"Cd": 152, "Zn": 163, "O": 176}, "rms_displacement_along_one_axis_at_298_K_Å": null, "rms_displacement_along_one_axis_at_0_K_Å": null, "rms_displacement_by_axis_at_298_K_Å": null}, "structure": {"cell": {"a": 3.366, "b": 6.925, "c": 4.734}, "sites": [["Cd", "2a", 0, 0.1399, 0], ["Zn", "2a", 0, 0.6143, 0.0076], ["O", "2a", 0, 0.3991, 0.7321], ["O", "2a", 0, 0.8571, 0.7968]], "relaxed_in": "r²SCAN", "starting_structure": "a calculated one from the Alexandria database"}, "ground_state": {"method": "r²SCAN", "program": "dft", "energy_above_hull_meV_per_atom": 66, "magnetic_order": "none"}, "notes_on_the_results": {"notes": ["No mode is imaginary at the wavevectors that were calculated. Between them the interpolation dips to 9i cm⁻¹ in a few modes, which is probably its own error.", "The zone's boundary is listed only where a wave doubles the cell. The softest mode there has 84% of its kinetic energy on Cd and 11% on O, and moves the atoms mostly along a.", "The displacements are unsettled and may be far off, and the sums at 50 to 200 K are less sure than the rest, since they rest on the longest waves, which the interpolation makes too soft.", "The remaining notes are on the crystal's structure and ground state.", "Another structure of this formula, one from Alexandria in space group Pna2_1, lies 25 meV per atom below the crystal."]}, "run_times": {"this_property": ["r²SCAN single point (8 atoms, 576 k-points): 28 s on 4 vCPUs (AMD EPYC).", "r²SCAN single point, 64 runs: from 10 s (8 atoms, 576 k-points) to 40 s (16 atoms, 288 k-points) on 16 vCPUs, summing to 22 min.", "r²SCAN DFPT permittivity and Born charges with their ground state (8 atoms, 336 k-points, further k-points of its own for the field's response): 53 s on 16 vCPUs (AMD EPYC).", "phonopy, phonon spectrum and thermal properties from given force constants (8 atoms): 2 s on 4 vCPUs (AMD EPYC).", "phonopy, phonon density of states from given force constants (8 atoms): 2 s on 4 vCPUs (AMD EPYC).", "phonopy, phonon dispersion from given force constants (8 atoms): 2 s on 4 vCPUs (AMD EPYC).", "Together these used 6.2 vCPU-hours."]}}